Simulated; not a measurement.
{"formula": "ZnCoIrO6", "space_group": "P-31c", "property": "magnetic moments under pressure", "method": {"name": "r²SCAN+U (U = 2.3 eV on Co), from cells of slightly less and more volume with the shape and atoms relaxed, at 0 K", "program": "dft", "known_error": "In our tests of r²SCAN on three strongly magnetic metals, the net moment's fall with pressure was within 12% of the measured one in two of them, but three times too small in YFe₂, and in 29 crystals whose d ln m/d ln V was 1 or more, another meta-GGA found no magnetic order in half, and typically differed by a factor of two in the rest."}, "notes": ["The values leave out spin–orbit coupling.", "The remaining notes are on the crystal's structure and ground state.", "The magnetic orders were compared without spin–orbit coupling, which is strong on Ir, and can change which is lowest.", "r²SCAN+U can choose the wrong magnetic order, or give one to a crystal that really has none."], "caution": "The crystal's structure or ground state is in some doubt; see the notes after the results.", "values": {"log_moment_slope_with_log_volume": 1.42, "hydrostatic_bulk_modulus_GPa": 148}, "structure": {"cell": {"a": 4.916, "c": 8.726}, "sites": [["Zn", "2b", 0, 0, 0], ["Co", "2c", "1/3", "2/3", 0.25], ["Ir", "2d", "2/3", "1/3", 0.25], ["O", "12i", 0.0038, 0.358, 0.132]], "relaxed_in": "r²SCAN+U (U = 2.3 eV on Co)", "starting_structure": "a calculated one from the Alexandria database"}, "ground_state": {"method": "r²SCAN+U", "program": "dft", "energy_above_hull_meV_per_atom": 133, "magnetic_order": "antiferromagnetic"}, "notes_on_the_results": {"notes": ["With 2% less and more volume (steps of 0.02 in ln V), and the shape and atoms relaxed, in the same magnetic order, the pressure changes by +3.13 and −2.79 GPa, which is a bulk modulus of 148 GPa. Each 1% of volume changes a by 0.19% and c by 0.63%.", "The integral of the spin density's size, which is 0.21 μB per atom, changes by −2.91% when squeezed and by +2.78% when stretched, so d ln m/d ln V is 1.42.", "The remaining notes are on the crystal's structure and ground state.", "In its magnetic order, a distortion strains the crystal by up to 0.3% and shifts atoms by up to 0.02 Å, which is averaged out in the structure that is given.", "The crystal comes out as a metal with its U, which suits insulators: a U favours moments, and an order of charges or orbitals that would open a gap can be missed."]}, "run_times": {"this_property": ["r²SCAN+U relaxation in a fixed cell, 7 runs (36 atoms, 224 k-points, spin-polarised): from 62 s (2 steps) to 5.6 min (5 steps) on 16 vCPUs, summing to 16 min."]}}